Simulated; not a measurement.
{"formula": "CaAsN", "space_group": "P2_1/m", "property": "relaxed structure and formation energy", "method": {"name": "r²SCAN", "program": "dft", "known_error": "On compounds other than oxides and halides in our tests, it missed measured formation enthalpies by 0.06 eV per atom and volumes by 1.6% on average. Its competing phases and elements may have used any of our builds. Put on one zero, their energies agreed within 0.13 meV per atom in nine of ten, but about one magnetic run in fifty ended in another state."}, "notes": ["A learned potential took the relaxation's first steps, and DFT finished it. No distortion of lower symmetry was looked for, except any that an order of spins or orbitals brings, so the crystal may be unstable against one.", "The hull is built from a list of measured and predicted phases of these elements, in the same method. Most of those were relaxed by a learned potential and then loosely by DFT, which in a few left the potential's cell as it was.", "The formation energy is relative to fcc Ca, black As (not its usual form) and N₂ molecules.", "Our list of phases has no other structure of this formula, so none was compared."], "caution": "Some of these results are doubtful; see the notes after them.", "structure": {"cell": {"a": 5.061, "b": 3.932, "c": 5.582, "beta": 97.69}, "sites": [["Ca", "2e", 0.2294, 0.25, 0.3848], ["As", "2e", 0.6712, 0.25, 0.0547], ["N", "2e", 0.7361, 0.25, 0.3788]], "relaxed_in": "r²SCAN", "before_relaxation": {"source": "a calculated one from the Alexandria database", "space_group": "P2_1/m", "cell": {"a": 5.079, "b": 4.001, "c": 5.626, "beta": 97.63}, "sites": [["Ca", "2e", 0.2306, 0.25, 0.3893], ["As", "2e", 0.6719, 0.25, 0.0544], ["N", "2e", 0.7363, 0.25, 0.3811]]}}, "values": {"formation_energy_eV_per_atom": -0.796, "energy_above_hull_meV_per_atom": 68, "cohesive_energy_eV_per_atom": 4.04, "band_gap_eV": 0.0, "states_at_fermi_level_per_eV_per_atom": 0.02, "unenhanced_sommerfeld_coefficient_mJ_per_K2_per_mol_of_atoms": 0.05, "density_g_per_cm3": 3.89, "volume_Å3_per_atom": 18.35, "magnetic_order": "none", "dimensions_of_bonding": 3, "is_polar": false, "nearest_neighbours_Å": {"As–N": 1.8, "Ca–N": 2.36}, "neighbours": {"Ca": "4 N (2 at 2.36, 1 at 2.49 and 1 at 2.57 Å) and 4 As (1 at 3.08, 1 at 3.16 and 2 at 3.24 Å) [2 more As at 3.67 Å]", "As": "1 N at 1.80 Å, 2 As at 2.64 Å and 4 Ca (1 at 3.08, 1 at 3.16 and 2 at 3.24 Å)", "N": "1 As at 1.80 Å and 4 Ca (2 at 2.36, 1 at 2.49 and 1 at 2.57 Å)"}, "shortest_distances_of_other_pairs_Å": {"Ca–Ca": 3.42}, "lowest_mixture_of_other_formulas": [{"formula": "CaAs", "space_group": "P-62m", "share_of_atoms": 0.667, "formation_energy_eV_per_atom": -1.288, "structure_is_from": "the Materials Project"}, {"formula": "N2", "space_group": "Pa-3", "share_of_atoms": 0.333, "formation_energy_eV_per_atom": -0.016, "structure_is_from": "the Materials Project"}], "energy_above_that_mixture_meV_per_atom": 68}, "notes_on_the_results": {"notes": ["The states at the Fermi level are averaged over about 0.1 eV. The mesh of k-points doesn't resolve so few, so they and the Sommerfeld coefficient are only rough.", "Through its 4 N, Ca shares edges with 4 Ca, and corners with 4 Ca (Ca–N–Ca 113 to 179°). That count leaves out As.", "No moments survive from a start with parallel spins.", "It has no gap, as the valence and conduction bands overlap, by at least 0.19 eV.", "Its bands, in r²SCAN, touch or overlap only slightly, and that functional can close a real gap."]}, "run_times": {"relaxation_and_ground_state": ["The learned potential PET-MAD, first guess at the structure, which DFT may not use (6 atoms): 13 s on 4 vCPUs (Intel Xeon).", "r²SCAN single point, 5 runs (6 atoms): from 7 s (120 k-points, spin-polarised, light settings) to 22 s (756 k-points) on 4 vCPUs (AMD EPYC), summing to 57 s.", "r²SCAN relaxation (6 atoms, 160 k-points, 9 steps): 21 s on 4 vCPUs (AMD EPYC).", "r²SCAN relaxation (6 atoms, 756 k-points, 7 steps): 18 s on 16 vCPUs (AMD EPYC).", "r²SCAN single point with band energies, 2 runs (6 atoms, 392 k-points): 10 s (bands at 538 k-points) and 17 s (bands at 1,845 k-points) on 16 vCPUs (AMD EPYC).", "r²SCAN single point with band energies, 2 runs (6 atoms, 392 k-points): 10 s (bands at 30 k-points) and 14 s (bands at 33 k-points) on 4 vCPUs (AMD EPYC).", "Together these used 20 vCPU-minutes."]}}